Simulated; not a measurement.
{"formula": "Cr6RuSi", "space_group": "Pm-3", "property": "altermagnetism and spin splitting", "method": {"name": "r²SCAN", "program": "dft", "known_error": "Its classing of a given order agreed with a second analysis for all 137 antiferromagnets in our tests, so it is as sure as the calculated order and structure."}, "notes": ["The remaining notes are on the crystal's structure and ground state.", "r²SCAN puts the magnetic metals Cr, Fe and Co too low in energy beside many of their compounds, so one that has been made can seem unstable, most of all where that element is among its competing phases.", "r²SCAN can give a metal moments that are too large, or that the real one lacks, and can choose the wrong order."], "caution": "The crystal's structure or ground state is in some doubt; see the notes after the results.", "structure": {"cell": {"a": 4.648}, "sites": [["Cr", "6f", 0.2579, 0, 0.5], ["Ru", "1a", 0, 0, 0], ["Si", "1b", 0.5, 0.5, 0.5]], "relaxed_in": "r²SCAN", "starting_structure": "a calculated one, made by putting other elements into a structure from the Materials Project or the Crystallography Open Database and relaxing it with the learned potential PET-OMat"}, "values": {"is_altermagnet": false, "largest_spin_moment_within_a_sphere_μB": 1.86}, "ground_state": {"method": "r²SCAN", "program": "dft", "energy_above_hull_meV_per_atom": 209, "magnetic_order": "antiferromagnetic"}, "notes_on_the_results": {"notes": ["In the calculated order, spins are opposed in all of the Cr–Cr pairs at 2.25 Å and in all at 2.40 Å. The real crystal's pattern can be another.", "It isn't an altermagnet, since an inversion takes one spin's atoms to the other's, which makes the two spins' bands the same at every k-point. None of the orders that were searched is one.", "The remaining notes are on the crystal's structure and ground state.", "In its magnetic order, a distortion strains the crystal by up to 0.5% and shifts atoms by up to 0.03 Å, which is averaged out in the structure that is given."]}}